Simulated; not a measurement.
{"formula": "AuZn", "space_group": "Pm-3m", "property": "phonon spectrum", "method": {"name": "harmonic phonons by finite displacements in r²SCAN", "program": "The DFT code for the forces and phonopy 4.13 for the interpolation, with our own scripts for the force constants and sums", "known_error": "In our tests on crystals that r²SCAN makes metals without moments, the entropy at 298 K was typically 2% from the measured one and at worst 13% too low (13 crystals), the highest optical frequency at Γ, without any longitudinal shift, typically 4% and at worst 14% (14), and the zone's boundary wasn't tested."}, "notes": ["The force constants are from frozen waves at 6 distinct wavevectors, on a superlattice that is at least 10 Å across. The softest waves were calculated again with more k-points.", "The electrons are smeared by 0.15 eV, which weakens any anomaly that comes from the Fermi surface.", "The sums over the modes are given whether or not the crystal survives to each temperature, and leave out anharmonicity, thermal expansion and the electrons' part.", "The k-points can move a metal's low modes far: in our tests a denser mesh raised one by half in one metal, and made a large imaginary one real in another.", "An instability that the Fermi surface causes between the calculated wavevectors could be missed, as could a weak one to a uniform strain.", "The Debye temperature is that of a Debye spectrum with the same mean frequency, and can lie far from the usual one, which rests on the sound waves.", "The dispersion's lines are in the reciprocal axes of the conventional cell, and run from Γ up to the wave that doubles the primitive cell. A point with * is interpolated, which is least sure for the lowest branches, and can make a real mode imaginary.", "The values leave out spin–orbit coupling.", "The remaining notes are on the crystal's structure and ground state.", "A real form can lie above another if it is made at high pressure or temperature. DFT can also misrank two forms, as r²SCAN puts rutile above anatase, and hcp Co above bcc."], "values": {"has_imaginary_modes": false, "highest_frequency_cm-1": 170, "optical_frequencies_at_gamma_cm-1": [136, 136, 136], "frequencies_at_zone_boundary_cm-1": {"M": [19, 19, 57, 123, 170, 170], "X": [52, 52, 99, 121, 121, 160], "R": [82, 82, 82, 139, 139, 139]}, "dispersion_cm-1": {"(ζ, 0, 0)": {"ζ = 0": [0, 0, 0, 136, 136, 136], "ζ = 1/8*": [25, 25, 37, 134, 134, 141], "ζ = 1/4*": [43, 43, 68, 129, 129, 150], "ζ = 3/8*": [51, 51, 91, 124, 124, 158], "ζ = 1/2": [52, 52, 99, 121, 121, 160]}, "(ζ, ζ, 0)": {"ζ = 0": [0, 0, 0, 136, 136, 136], "ζ = 1/8*": [9, 34, 58, 133, 136, 142], "ζ = 1/4": [9, 52, 76, 126, 146, 155], "ζ = 3/8*": [14, 50, 56, 123, 163, 165], "ζ = 1/2": [19, 19, 57, 123, 170, 170]}, "(ζ, ζ, ζ)": {"ζ = 0": [0, 0, 0, 136, 136, 136], "ζ = 1/8*": [26, 26, 67, 134, 140, 140], "ζ = 1/4*": [43, 43, 59, 144, 144, 152], "ζ = 3/8*": [53, 66, 66, 142, 142, 153], "ζ = 1/2": [82, 82, 82, 139, 139, 139]}}, "density_of_states": {"bin_width_cm-1": 10, "percent_of_modes": [0, 2, 5, 8, 9, 14, 6, 5, 1, 0, 0, 0, 11, 10, 7, 13, 9]}, "mean_frequency_cm-1": 97, "mean_frequency_by_element_cm-1": {"Au": 65, "Zn": 130}, "debye_temperature_of_the_mean_frequency_K": 187, "widest_gap_cm-1": 22, "branch_groups": [{"branches": 3, "range_cm-1": [0, 99], "kinetic_energy_percent": {"Au": 86, "Zn": 14}}, {"branches": 3, "range_cm-1": [121, 170], "kinetic_energy_percent": {"Zn": 86, "Au": 14}}], "zero_point_energy_meV_per_atom": 18.1, "vibrational_free_energy_meV_per_atom": {"50 K": 16, "100 K": 7, "200 K": -26, "298 K": -71, "600 K": -252, "1000 K": -553}, "vibrational_entropy_J_per_K_mol_atoms": {"50 K": 11.0, "100 K": 23.2, "200 K": 38.8, "298 K": 48.4, "600 K": 65.6, "1000 K": 78.3}, "isochoric_heat_capacity_J_per_K_mol_atoms": {"50 K": 14.0, "100 K": 20.7, "200 K": 23.7, "298 K": 24.4, "600 K": 24.8, "1000 K": 24.9}, "isochoric_specific_heat_at_298_K_J_per_g_K": 0.186, "mean_on_site_force_constant_N_per_m": {"Au": 66, "Zn": 70}, "rms_displacement_along_one_axis_at_298_K_Å": {"Au": 0.144, "Zn": 0.142}, "rms_displacement_along_one_axis_at_0_K_Å": {"Au": 0.042, "Zn": 0.051}}, "measured": ["Measured: heat capacity 52.6 J/(mol K) (298 K).", "Measured: heat capacity 52.6 J/(mol K), or 26.3 J/(K·mol of atoms) (298 K)."], "structure": {"cell": {"a": 3.148}, "sites": [["Au", "1a", 0, 0, 0], ["Zn", "1b", 0.5, 0.5, 0.5]], "relaxed_in": "r²SCAN", "starting_structure": "a measured one from the Crystallography Open Database"}, "ground_state": {"method": "r²SCAN", "program": "dft", "energy_above_hull_meV_per_atom": 10, "magnetic_order": "none"}, "notes_on_the_results": {"notes": ["The zone's boundary is listed only where a wave doubles the cell. The softest mode there has 72% of its kinetic energy on Au and 28% on Zn.", "The remaining notes are on the crystal's structure and ground state.", "The crystal lies 10 meV per atom above another structure of this formula, one built by analogy with a form of AuBe, in space group P2_13."]}, "run_times": {"this_property": ["r²SCAN single point, 2 runs (2 atoms): 8 s (8,192 k-points) and 12 s (23,328 k-points) on 4 vCPUs (AMD EPYC).", "r²SCAN single point, 8 runs: from 16 s (2 atoms, 8,192 k-points) to 47 s (8 atoms, 2,048 k-points) on 16 vCPUs (AMD EPYC), summing to 4.1 min.", "phonopy, phonon spectrum and thermal properties from given force constants (2 atoms): 2 s on 4 vCPUs (AMD EPYC).", "phonopy, phonon density of states from given force constants (2 atoms): 2 s on 4 vCPUs (AMD EPYC).", "phonopy, phonon dispersion from given force constants (2 atoms): 1 s on 4 vCPUs (AMD EPYC).", "Together these used 68 vCPU-minutes."]}}